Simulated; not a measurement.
{"title": "The residual resistivity of Al (fcc) with Mo on sites of Al, 2.9 for each 100 of all its sites", "composition, at.%": {"Al": 97.1, "Mo": 2.9}, "the perfect crystal": "Al (fcc), Fm-3m (225)", "series": ["The residual resistivity of Al (fcc) with Mo on sites of Al", "The residual resistivity of Al (fcc) with defects, about 3 for each 100 of all the crystal's sites", "The residual resistivity of metals with Mo on sites of the host, about 3 for each 100 of all the crystal's sites"], "method": "The Kubo–Greenwood formula, summed by our own script on the levels and velocities of plane-wave PAW DFT in VASP 6.6.1, in r²SCAN, PBEsol and LDA, all on structures that PBEsol relaxed at 400 eV on 2×2×2 k-points. Each method has one self-consistent run on each cell, on 8 other inequivalent k-points, at 400 eV, with a Gaussian smearing of 0.1 eV and the PBE PAW datasets Al and Mo. The runs have no spin, and no moments were tried. A periodic cell conducts perfectly by itself, so each one's conductivity, as a mean over directions, was summed with an added scattering rate η of 0.1 to 0.5 eV (a Lorentzian's half width), and fitted to 1/(ρ + aη) + cη. The result is the cells' mean ρ, and the extrapolation is our own. The atoms are at rest, so it leaves out phonons, as well as grain boundaries, surfaces, spin–orbit coupling and localisation beyond the cell.", "structures found by": "Three supercells of different shapes each had 208 Al sites. In each, 6 random Al atoms were replaced by Mo. Each cell was shaken and relaxed on the learned potential PET-MAD, and PBEsol then relaxed its atoms and its cell. The disorder is frozen in, and wasn't annealed. We didn't calculate whether the crystal would hold so much, or would hold it in this form, so a real film may instead have other defects, clusters or a second phase.", "our tests": "We compared about 680 of our results with about 3 defects for each 100 sites, in PBEsol, with the dilute limit by another method and program, which they needn't match exactly. In hosts with ample carriers, about 530 defects with no spin gave a median of 0.99 times that limit, with four fifths between 0.78 and 1.22 times, and all between 0.3 and 2.5. Another 70 weak scatterers, whose limit is under 5 µΩ·cm, gave 0.8 to 2.3 times, and 34 that were run with spin 0.2 to 1.9. In semimetals and other hosts with few carriers, 46 gave 0.1 to 3.3 times. That leaves out the cases that we call unresolved and ten whose guests lay in another place, and no larger amount was compared. The functionals share these errors, so their spread is no bound on them.", "lab check": "This method narrowly passed its lab check on crystals. r²SCAN (or PBEsol, for three with moments) was off by a factor of 1.32 on average, where our limit for passing is 1.35, against the measured residual resistivities of 21 crystals with 2 to 26% of vacancies or solutes. It gave 0.6 to 1.3 times the measured value, but 3.5 times for one nitride whose perfect crystal is unstable. It put in the right order all ten pairs that differ only in amount, and whose measured values differ by over 20%. None had interstitials or exchanged atoms, and none was of NiAl, TiN, Ru, Mo, Rh or Ir.", "results": {"r²SCAN": {"the residual resistivity, in µΩ·cm": 21.6, "the same from each cell alone, µΩ·cm": [21.9, 22.2, 20.5], "the same from η of 0.2 to 0.6 eV, µΩ·cm": 22.5, "the same for the perfect crystal, which should give zero, µΩ·cm": 0.0, "states at the Fermi level, per eV and atom": 0.38, "the perfect crystal's states there": 0.41}, "PBEsol": {"the residual resistivity, in µΩ·cm": 20.7, "the same from each cell alone, µΩ·cm": [21.5, 21.3, 19.3], "the same from η of 0.2 to 0.6 eV, µΩ·cm": 21.6, "the same for the perfect crystal, which should give zero, µΩ·cm": 0.1, "states at the Fermi level, per eV and atom": 0.4, "the perfect crystal's states there": 0.43}, "LDA": {"the residual resistivity, in µΩ·cm": 20.4, "the same from each cell alone, µΩ·cm": [21.3, 21.0, 19.0], "the same from η of 0.2 to 0.6 eV, µΩ·cm": 21.2, "the same for the perfect crystal, which should give zero, µΩ·cm": 0.1, "states at the Fermi level, per eV and atom": 0.4, "the perfect crystal's states there": 0.42}}, "the methods' range, as % of their mean": 6, "the resistivity over the number of defects for each 100 of all the sites, µΩ·cm": {"r²SCAN": 7.5, "PBEsol": 7.2, "LDA": 7.1}, "each element's rough share of the states at the Fermi level within the atoms' spheres, in r²SCAN, %": {"Al": 72, "Mo": 28}, "the relaxed cells, in PBEsol": {"density, g/cm³": 3.0, "the perfect crystal's density, g/cm³": 2.76, "swelling over the perfect crystal with as many sites, % by volume (unsure by 0.5 points or more)": -1.0, "the largest principal strain of any cell against the perfect crystal, at equal volumes, % (unsure by up to 2 points)": 0.5, "rms move of the atoms from their sites, Å": 0.06, "shortest and typical distance from an atom of the first element to the nearest of the second, Å": {"Mo–Mo": [2.87, 4.35], "Mo–Al": [2.66, 2.73], "Al–Al": [2.66, 2.8]}}, "the first cell": {"vectors, Å": [[4.023, -10.004, 10.024], [3.989, -7.998, -12.009], [14.019, 5.998, 0.02]], "atoms, Å": [["Al", 17.94, -4.02, -10.03], ["Al", 18.0, -5.97, -8.1], ["Al", 18.02, -7.96, -6.04], ["Al", 16.03, -11.98, -3.98], ["Al", 18.02, -10.0, -4.0], ["Al", 20.03, -8.0, -4.01], ["Al", 16.01, -14.09, -2.0], ["Al", 18.0, -12.05, -1.98], ["Al", 20.02, -10.0, -1.99], ["Al", 11.91, -6.04, -9.98], ["Al", 14.01, -4.08, -10.02], ["Al", 15.96, -1.99, -10.02], ["Al", 9.98, -9.99, -8.08], ["Al", 11.99, -8.01, -8.04], ["Al", 14.05, -6.0, -8.05], ["Al", 16.0, -4.06, -8.07], ["Al", 9.99, -11.97, -6.03], ["Al", 12.02, -9.99, -6.03], ["Al", 14.02, -7.99, -6.03], ["Al", 16.02, -6.01, -5.98], ["Al", 17.97, -4.0, -6.02], ["Al", 10.01, -14.0, -3.98], ["Al", 12.01, -11.98, -4.0], ["Al", 14.01, -9.99, -4.01], ["Al", 16.02, -8.01, -3.99], ["Al", 18.03, -6.01, -4.0], ["Al", 10.02, -16.05, -1.98], ["Al", 12.03, -13.97, -2.0], ["Al", 14.05, -12.01, -2.0], ["Al", 16.02, -10.0, -1.97], ["Al", 18.03, -8.0, -1.98], ["Al", 16.03, -12.04, 0.04], ["Al", 18.02, -10.0, 0.03], ["Al", 20.05, -8.0, 0.03], ["Al", 6.08, -8.05, -10.06], ["Al", 7.97, -6.02, -10.06], ["Al", 9.97, -4.03, -10.02], ["Al", 6.0, -10.0, -8.09], ["Al", 8.0, -8.06, -8.03], ["Al", 9.93, -6.04, -8.02], ["Al", 12.02, -4.03, -8.0], ["Al", 14.05, -2.02, -7.98], ["Al", 16.02, 0.0, -8.02], ["Al", 6.02, -11.97, -6.04], ["Al", 7.99, -9.99, -5.98], ["Al", 9.99, -8.03, -6.02], ["Al", 12.0, -6.02, -6.02], ["Al", 14.05, -3.99, -6.01], ["Al", 16.03, -1.95, -5.95], ["Al", 8.0, -12.0, -4.0], ["Al", 10.01, -10.01, -3.99], ["Al", 12.01, -8.0, -4.01], ["Al", 14.01, -6.0, -3.98], ["Al", 16.02, -4.03, -4.0], ["Al", 8.01, -14.01, -2.0], ["Al", 10.02, -11.99, -1.98], ["Al", 12.03, -9.99, -1.99], ["Al", 14.03, -8.0, -1.99], ["Al", 16.02, -6.01, -1.97], ["Al", 18.0, -3.99, -2.01], ["Al", 8.04, -16.04, -0.01], ["Al", 10.03, -14.01, 0.0], ["Al", 12.04, -11.99, 0.02], ["Al", 14.04, -10.01, 0.04], ["Al", 16.04, -8.0, 0.05], ["Al", 18.02, -6.01, 0.05], ["Al", 14.03, -12.02, 2.05], ["Al", 16.04, -10.02, 2.05], ["Al", 18.06, -8.03, 2.07], ["Al", 3.98, -8.02, -8.04], ["Al", 6.03, -6.04, -8.03], ["Al", 7.98, -3.99, -7.98], ["Al", 5.98, -8.0, -6.01], ["Al", 7.99, -5.98, -5.98], ["Al", 10.01, -4.0, -6.0], ["Al", 12.04, -1.98, -5.97], ["Al", 14.07, 0.01, -5.92], ["Al", 5.99, -9.99, -4.01], ["Al", 8.01, -7.99, -3.98], ["Al", 10.03, -5.99, -4.0], ["Al", 12.03, -3.98, -4.0], ["Al", 14.07, -1.93, -3.98], ["Al", 6.01, -12.0, -2.0], ["Al", 8.0, -10.01, -1.98], ["Al", 10.01, -8.0, -2.0], ["Al", 12.02, -5.99, -1.98], ["Al", 14.04, -3.97, -2.0], ["Al", 16.01, -1.95, -2.0], ["Al", 8.02, -12.01, 0.02], ["Al", 10.02, -10.0, 0.03], ["Al", 12.02, -8.0, 0.02], ["Al", 14.02, -5.99, 0.03], ["Al", 16.02, -3.99, 0.03], ["Al", 8.03, -14.06, 2.03], ["Al", 10.0, -12.02, 2.04], ["Al", 12.01, -10.01, 2.03], ["Al", 14.03, -8.01, 2.03], ["Al", 16.05, -6.01, 2.07], ["Al", 18.03, -4.02, 2.06], ["Al", 13.99, -9.99, 4.07], ["Al", 16.06, -8.03, 4.06], ["Al", 18.07, -6.03, 4.09], ["Al", 3.98, -6.0, -5.95], ["Al", 5.96, -4.0, -5.94], ["Al", 7.98, -2.0, -5.96], ["Al", 3.96, -7.97, -4.0], ["Al", 6.02, -5.98, -3.97], ["Al", 8.0, -3.98, -3.96], ["Al", 9.99, -1.98, -3.96], ["Al", 11.96, 0.02, -3.99], ["Al", 14.11, 1.98, -3.95], ["Al", 5.99, -7.99, -2.0], ["Al", 8.0, -5.99, -1.97], ["Al", 10.04, -4.0, -1.98], ["Al", 12.05, -1.96, -2.02], ["Al", 14.09, 0.04, -2.0], ["Al", 5.99, -10.0, 0.01], ["Al", 7.99, -8.0, 0.02], ["Al", 10.0, -6.0, 0.03], ["Al", 12.05, -3.99, 0.0], ["Al", 14.04, -1.95, 0.02], ["Al", 16.06, 0.05, 0.1], ["Al", 6.03, -12.03, 2.04], ["Al", 8.02, -10.02, 2.03], ["Al", 10.0, -8.0, 2.03], ["Al", 12.02, -6.01, 2.03], ["Al", 14.04, -4.01, 2.03], ["Al", 16.03, -2.01, 2.05], ["Al", 8.02, -12.02, 4.05], ["Al", 10.01, -10.01, 4.08], ["Al", 11.99, -8.03, 4.02], ["Al", 14.0, -6.03, 4.05], ["Al", 16.03, -4.02, 4.07], ["Al", 13.96, -8.02, 6.08], ["Al", 16.01, -6.04, 6.05], ["Al", 18.05, -4.02, 6.08], ["Al", 2.04, -4.03, -5.91], ["Al", 3.96, -3.99, -3.92], ["Al", 5.97, -1.98, -3.9], ["Al", 7.96, 0.02, -3.89], ["Al", 3.97, -6.03, -2.03], ["Al", 5.94, -3.96, -1.98], ["Al", 8.05, -2.01, -1.95], ["Al", 10.0, 0.06, -1.98], ["Al", 12.06, 1.97, -2.06], ["Al", 14.0, 3.97, -1.97], ["Al", 3.98, -8.01, 0.0], ["Al", 5.98, -5.97, 0.02], ["Al", 7.98, -3.96, 0.01], ["Al", 10.07, -1.97, 0.0], ["Al", 12.04, 0.06, 0.01], ["Al", 14.06, 2.03, 0.03], ["Al", 6.02, -8.02, 2.03], ["Al", 7.99, -5.98, 2.02], ["Al", 10.02, -4.02, 2.02], ["Al", 12.03, -2.03, 2.0], ["Al", 14.0, 0.06, 2.0], ["Al", 6.05, -10.02, 4.05], ["Al", 8.03, -8.0, 4.04], ["Al", 10.04, -6.03, 4.07], ["Al", 12.03, -4.02, 4.03], ["Al", 14.02, -1.98, 4.0], ["Al", 16.03, 0.05, 3.99], ["Al", 6.07, -11.95, 6.12], ["Al", 8.04, -10.02, 6.1], ["Al", 10.03, -8.04, 6.13], ["Al", 12.0, -6.07, 6.1], ["Al", 14.01, -4.04, 6.05], ["Al", 16.02, -1.99, 6.0], ["Al", 13.99, -6.08, 8.05], ["Al", 16.02, -4.02, 8.03], ["Al", 2.09, -3.97, -2.01], ["Al", 5.96, 0.02, -1.91], ["Al", 4.03, -3.96, -0.01], ["Al", 5.89, -1.94, -0.01], ["Al", 8.03, 0.03, 0.0], ["Al", 10.01, 1.99, 0.0], ["Al", 11.98, 3.92, -0.01], ["Al", 4.03, -6.04, 2.04], ["Al", 5.98, -3.94, 1.97], ["Al", 8.04, -1.97, 1.98], ["Al", 10.06, 0.06, 1.98], ["Al", 4.03, -8.03, 4.05], ["Al", 6.01, -5.98, 4.01], ["Al", 8.02, -3.99, 4.0], ["Al", 10.05, -1.98, 3.98], ["Al", 12.03, 0.05, 3.93], ["Al", 6.05, -8.03, 6.05], ["Al", 8.03, -6.0, 6.03], ["Al", 10.05, -4.03, 6.05], ["Al", 12.03, -1.99, 6.01], ["Al", 6.06, -10.05, 8.1], ["Al", 7.97, -7.99, 8.07], ["Al", 10.05, -6.06, 8.06], ["Al", 2.11, -1.97, 0.02], ["Al", 5.97, 1.93, -0.04], ["Al", 2.12, -3.94, 1.99], ["Al", 5.9, -0.03, 1.92], ["Al", 4.03, -3.95, 3.96], ["Al", 4.03, -6.02, 6.02], ["Al", 4.02, -8.04, 8.03], ["Al", 13.98, 5.94, 0.03], ["Mo", 16.04, 0.0, -3.95], ["Mo", 12.02, -8.03, 8.08], ["Mo", 4.02, -1.98, -2.01], ["Mo", 12.01, 1.99, 1.95], ["Mo", 3.96, 0.09, -0.03], ["Mo", 4.05, -2.02, 2.05]]}, "run_times": ["relaxations with the learned potential PET-MAD, and not DFT, 4 runs (208 atoms): 29 to 49 s each on 4 vCPUs (AMD EPYC, Intel Xeon).", "PBEsol relaxation, in VASP, 4 runs (208 atoms): 243 to 837 s each on 32 vCPUs (AMD EPYC).", "r²SCAN single point with optical matrix elements, in VASP, 6 runs (208 atoms): 614 to 1,799 s each on 32 vCPUs (AMD EPYC, Intel Xeon).", "PBEsol single point with optical matrix elements, in VASP, 6 runs (208 atoms): 307 to 1,657 s each on 32 vCPUs (AMD EPYC, Intel Xeon).", "LDA single point with optical matrix elements, in VASP, 6 runs (208 atoms): 200 to 1,033 s each on 32 vCPUs (AMD EPYC)."]}